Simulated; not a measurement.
{"formula": "LaP", "space_group": "Fm-3m", "property": "relaxed structure and ground state", "method": {"name": "r²SCAN+rVV10", "program": "dft", "in_general": "The crystal is relaxed with density functional theory in a plane-wave PAW code, using r²SCAN+rVV10, with spin. That is r²SCAN, a meta-GGA functional, with the nonlocal rVV10 term for dispersion forces. DFT starts from a learned potential's guess (PET-MAD or PET-OMat) where that lies near the starting structure, and from the starting structure too where the guess goes far. A few collinear magnetic orders are tried wherever a moment survives, and the relaxation keeps the starting symmetry unless such an order lowers it. All this is at 0 K, for perfectly ordered crystals, without zero-point energy, spin–orbit coupling or a Hubbard U."}, "structure": {"cell": {"a": 6.05}, "sites": [["La", "4a", 0, 0, 0], ["P", "4b", 0.5, 0.5, 0.5]], "relaxed_in": "r²SCAN+rVV10", "starting_structure": "a measured one from the Crystallography Open Database", "before_relaxation": {"space_group": "Fm-3m", "cell": {"a": 6.025}, "sites": [["La", "4a", 0, 0, 0], ["P", "4b", 0.5, 0.5, 0.5]]}}, "values": {"volume_Å3_per_atom": 27.68, "density_g_per_cm3": 5.09, "formation_energy_eV_per_atom": -1.819, "cohesive_energy_eV_per_atom": 5.71, "band_gap_eV": 0.0, "magnetic_order": "none"}, "measured": ["Measured at an unlisted temperature: a = 6.025 Å (Meng and Ren, Journal of Solid State Chemistry 95, 346, 1991; COD 1538844). The relaxed volume is 1.2% larger."], "notes_on_the_results": {"notes": ["Relaxed LaP: space group Fm-3m, 2 atoms in the primitive cell, 27.68 Å³ per atom, 5.09 g/cm³", "Neighbours: La has 6 P at 3.03 Å [LaP₆ octahedron]. P has 6 La at 3.03 Å.", "Formation energy: −1.819 eV per atom, from double hcp La (space group P6_3/mmc) and black P (space group Cmce; measured enthalpies usually start from red P or else from white P, which lies higher).", "Magnetism: no moments. No lower state came from starting with parallel spins.", "Band gap (r²SCAN+rVV10): none, or under 0.05 eV, as the valence and conduction bands touch or nearly do. The density of states at the Fermi level, averaged over about 0.1 eV, is under 0.02 per eV per atom."]}, "run_times": {"this_calculation": ["r²SCAN+rVV10 single point, 4 runs (2 atoms): from 3 s to 7 s (both of those: 1,024 k-points, spin-polarised, light settings) on 4 vCPUs, summing to 20 s.", "r²SCAN+rVV10 relaxation, 2 runs (2 atoms, 4 steps): 14 s (12×12×12 k-mesh) and 27 s (16×16×16 k-mesh) on 4 vCPUs.", "r²SCAN+rVV10 single point with band energies, 3 runs (2 atoms, 9×9×9 k-mesh): from 3 s (bands at 132 k-points) to 6 s (bands at 413 k-points) on 4 vCPUs, summing to 12 s.", "Together these used 4.9 vCPU-minutes."]}}